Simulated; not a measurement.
{"material": "amorphous SiO₂/largely crystalline HfO₂ with an oxide layer of 75% Dy and 25% Na", "family": "dipole layers between amorphous silica and largely crystalline hafnia", "design": {"dopant": "Na", "codopant": "Dy", "share": 75}, "added_cations_1e14_per_cm2": {"Dy": 5.44, "Na": 1.81}, "method": "Learned potentials made this structure. NEP89 quenched the two films, and PET-MAD relaxed them, and then, with every mass set to 25 u, melted the middle of the stack at 5000 K, held it at 3200 K for 4.5 ps, cooled it to 1400 K in 9 ps and then to 100 K, and relaxed it. r²SCAN in our DFT code at 500 eV (PAW, Γ point, dipole correction) then relaxed it for up to 12 steps, towards 0.12 eV/Å. Atoms tagged 0 stayed where the potentials put them, and those tagged 2 moved as one body. The undoped stacks' and crystalline oxides' values were calculated beforehand in our DFT code, with the same PAW files. A threshold shift is the vacuum step of a blank, which is the same stack with a layer of HfO₂, less this stack's. The learned potential is poor for open 4f shells, so it melted Y in place of Dy, and only the DFT relaxation tells the two apart. There Dy is trivalent, with its 4f electrons held in the core, so their levels are left out of the gap.", "check_against_measurements": "This method missed its check: for six elements, differences between mean shifts were 0.32 V off, where 0.25 was allowed and predicting no change gives 0.44. That supports a large change's direction, and not its size. The other quantities are unchecked. Measured with Dy alone, in other stacks: about −0.25 V from a 1 nm cap, of which an unknown share reached the interface (Van Elshocht et al., Journal of Vacuum Science and Technology B 27, 209, 2009). No measured shift was compared for Na.", "limits": "There is no silicon channel, gate metal or fixed charge, and the layer was put at the interface by hand. The potentials have no explicit long-range electrostatics. PET-MAD's energies favour large dipoles more than r²SCAN's do, so it probably exaggerates differences between layers. The slab's free faces can set its gap. The melt's height is fixed by an assumed volume for each oxide, which the added thickness mostly repeats.", "note": "This is one small glass. Its step scatters from glass to glass by 0.6 to 1.2 V, depending on the layer, so only the mean of many is a prediction. A state's shares are as our DFT code divides it among the atoms, and another division would give other shares.", "caution": "Some of these results are doubtful; see the notes after them.", "zero_of_the_shifts": "The blank only adds HfO₂ to HfO₂, which should shift nothing, yet its vacuum step lies 0.26 ± 0.05 V from that of the stack with no layer, for an unknown cause. So the zero of these shifts is unsure by about that much, and those from the blank were mostly more negative than the measured ones.", "threshold_shift_of_all_cells_V": {"mean": -0.84, "standard_error": 0.089, "cells": 127, "mean_from_the_stack_with_no_layer": -0.579}, "r2SCAN": {"vacuum_step_hafnia_less_silica_eV": 0.073, "slab_gap_eV": 4.0, "highest_filled_state_shares": {"O": 0.94, "Si": 0.0, "Hf": 0.05, "Dy": 0.01, "Na": 0.0}, "lowest_empty_state_shares": {"O": 0.68, "Si": 0.26, "Hf": 0.02, "Dy": 0.02, "Na": 0.02}, "threshold_shift_V": -0.62, "largest_force_left_eV_per_angstrom": 0.089, "dopants": {"Dy": {"effective_coordination_number": 5.17, "oxygen_bond_angstrom": 2.265, "share_of_its_oxygens_on_Si": 0.21, "share_of_its_oxygens_on_Hf": 0.83}, "Na": {"effective_coordination_number": 4.39, "oxygen_bond_angstrom": 2.359, "share_of_its_oxygens_on_Si": 0.7, "share_of_its_oxygens_on_Hf": 0.4}}, "Si_O_Si_bridges": 44, "oxygens_on_one_Si": 8, "O_O_bonds": 0}, "structure_from_the_learned_potentials": {"cell_angstrom": [10.5, 10.5, 29.0], "elements": "O O Si Si O O O O O Si O O O Si Si Si O O Si O Si O O Si O Si O Si O O O O O O O Si Si O Si O Si Si Si O O O Si Si O Si O O O O Si O O Si O O O O O O Si O O O O O Si O Hf O O O O Hf Hf Hf O O O O O Hf O Hf O Hf O O O O Hf Hf O O Hf O O O Hf Hf Hf O O O O Hf O O Hf O O Hf Hf O O O O O O O O Hf O Hf O O O O Hf O O O Hf Hf O Hf O O Hf O Dy O O Dy O Na O Dy Dy O O Dy O Dy O O Na O", "tags": "010111000101001111101011001110110110000000100001010000011011101101010011221212221111212121112222121211121222112221121122122111121112122122211212111111111111111111", "positions_angstrom": [[4.548, 9.423, 6.262], [9.891, 3.51, 9.33], [1.286, 8.733, 8.871], [0.654, 2.564, 9.717], [4.514, 3.02, 10.765], [3.062, 0.889, 10.429], [8.358, 1.677, 8.432], [8.595, 7.397, 7.725], [8.01, 4.345, 7.537], [4.44, 6.179, 10.299], [7.079, 8.586, 5.772], [0.54, 1.52, 10.981], [4.397, 6.359, 8.649], [4.321, 5.8, 7.152], [5.659, 8.119, 12.287], [6.849, 1.271, 11.28], [8.859, 8.995, 9.713], [8.806, 6.03, 13.038], [9.641, 6.833, 11.917], [0.946, 1.65, 8.414], [9.355, 7.522, 9.163], [2.76, 8.645, 8.183], [6.203, 0.997, 9.779], [5.716, 3.758, 11.594], [8.089, 6.135, 5.546], [7.242, 4.876, 6.193], [8.273, 0.459, 11.436], [3.397, 2.377, 9.84], [5.667, 0.796, 12.211], [6.336, 0.711, 5.29], [4.832, 7.621, 10.943], [2.977, 5.805, 10.859], [6.229, 2.314, 7.329], [8.482, 7.699, 15.071], [2.972, 6.363, 13.488], [0.662, 1.818, 6.803], [0.393, 9.435, 6.196], [3.767, 2.085, 8.264], [6.037, 2.273, 5.732], [2.039, 2.406, 6.227], [8.977, 3.139, 8.001], [6.831, 1.205, 8.33], [1.702, 0.324, 11.182], [0.237, 0.528, 5.897], [6.647, 10.227, 7.709], [4.456, 2.57, 5.591], [3.451, 2.866, 6.846], [8.376, 9.339, 11.232], [1.895, 8.942, 5.754], [2.104, 5.682, 12.265], [9.952, 2.892, 6.718], [6.951, 3.549, 5.22], [3.434, 4.455, 7.129], [9.718, 8.455, 5.603], [8.378, 7.651, 6.138], [5.646, 5.213, 10.848], [2.072, 3.328, 9.895], [3.227, 8.516, 6.609], [1.911, 0.147, 12.738], [0.7, 6.484, 12.02], [3.331, 2.027, 14.039], [3.613, 6.975, 6.282], [6.403, 7.081, 13.27], [4.616, 8.955, 13.17], [6.135, 9.835, 6.212], [9.016, 6.523, 10.413], [0.512, 7.299, 9.048], [6.846, 8.893, 11.482], [0.296, 9.447, 7.809], [5.799, 5.492, 6.586], [7.718, 6.607, 14.141], [1.375, 9.49, 10.291], [1.468, 0.126, 22.25], [5.303, 8.881, 21.771], [4.206, 9.954, 15.518], [0.1, 0.13, 23.723], [8.953, 1.294, 18.894], [9.305, 1.876, 23.35], [1.468, 7.127, 22.249], [9.305, 8.875, 23.353], [2.526, 4.907, 18.891], [5.226, 3.911, 15.954], [3.756, 8.356, 19.164], [8.861, 2.91, 15.12], [5.348, 7.13, 23.729], [5.78, 5.734, 16.706], [8.16, 0.126, 23.778], [7.482, 5.346, 19.4], [2.58, 1.876, 21.966], [0.257, 5.367, 19.534], [1.099, 3.578, 20.243], [7.088, 2.888, 11.31], [0.101, 7.129, 23.723], [8.16, 3.627, 23.777], [4.052, 8.875, 23.354], [6.717, 7.127, 22.255], [9.108, 6.753, 19.779], [0.053, 5.382, 21.766], [1.941, 4.634, 17.038], [7.828, 1.877, 21.967], [1.375, 0.185, 19.863], [7.299, 2.402, 17.119], [6.804, 3.04, 15.099], [1.468, 3.627, 22.249], [5.583, 9.13, 19.488], [8.159, 7.126, 23.78], [5.348, 0.128, 23.728], [7.829, 5.378, 21.966], [1.698, 3.592, 15.385], [6.983, 1.738, 18.988], [7.831, 8.876, 21.967], [5.349, 3.628, 23.729], [4.052, 5.376, 23.355], [7.064, 10.426, 20.226], [9.175, 4.196, 19.386], [4.053, 1.875, 23.356], [9.379, 1.697, 16.625], [0.368, 5.668, 17.494], [0.054, 8.881, 21.766], [5.302, 5.381, 21.772], [6.601, 7.302, 20.202], [0.1, 3.628, 23.721], [2.908, 3.627, 23.777], [0.503, 2.542, 17.689], [5.43, 7.621, 16.147], [0.253, 1.911, 19.555], [1.485, 7.153, 20.055], [6.717, 0.126, 22.256], [6.17, 1.162, 14.831], [7.617, 5.638, 17.505], [5.389, 5.489, 18.644], [2.908, 0.126, 23.778], [1.679, 8.84, 18.87], [0.053, 1.881, 21.764], [2.581, 8.877, 21.963], [6.711, 3.462, 20.028], [9.304, 5.376, 23.351], [6.716, 3.627, 22.255], [5.302, 1.882, 21.771], [4.507, 0.492, 13.845], [8.421, 10.42, 16.47], [2.907, 7.126, 23.776], [8.574, 8.631, 19.651], [2.58, 5.377, 21.965], [3.59, 4.247, 14.33], [1.748, 8.574, 16.895], [7.182, 5.316, 14.984], [3.846, 6.123, 19.917], [7.158, 8.686, 18.254], [4.643, 9.72, 9.86], [10.114, 8.988, 18.461], [3.457, 7.913, 15.266], [10.017, 9.054, 16.124], [3.365, 5.771, 16.188], [0.207, 0.642, 15.458], [6.297, 9.79, 16.361], [5.557, 0.306, 18.281], [1.18, 2.008, 13.952], [9.382, 8.462, 12.176], [1.923, 4.135, 12.696], [9.237, 5.096, 16.091], [5.573, 3.767, 13.202]]}, "structure_after_r2SCAN": {"cell_angstrom": [10.5, 10.5, 29.0], "elements": "O O Si Si O O O O O Si O O O Si Si Si O O Si O Si O O Si O Si O Si O O O O O O O Si Si O Si O Si Si Si O O O Si Si O Si O O O O Si O O Si O O O O O O Si O O O O O Si O Hf O O O O Hf Hf Hf O O O O O Hf O Hf O Hf O O O O Hf Hf O O Hf O O O Hf Hf Hf O O O O Hf O O Hf O O Hf Hf O O O O O O O O Hf O Hf O O O O Hf O O O Hf Hf O Hf O O Hf O Dy O O Dy O Na O Dy Dy O O Dy O Dy O O Na O", "tags": "010111000101001111101011001110110110000000100001010000011011101101010011221212221111212121112222121211121222112221121122122111121112122122211212111111111111111111", "positions_angstrom": [[4.548, 9.423, 6.262], [9.879, 3.511, 9.33], [1.286, 8.733, 8.871], [0.64, 2.568, 9.718], [4.496, 3.101, 10.672], [3.058, 0.922, 10.452], [8.358, 1.677, 8.432], [8.595, 7.397, 7.725], [8.01, 4.345, 7.537], [4.344, 6.248, 10.286], [7.079, 8.586, 5.772], [0.538, 1.529, 10.988], [4.397, 6.359, 8.649], [4.321, 5.8, 7.152], [5.556, 8.275, 12.147], [6.791, 1.379, 11.273], [8.882, 9.07, 9.672], [8.668, 6.051, 12.972], [9.477, 6.914, 11.885], [0.946, 1.65, 8.414], [9.35, 7.572, 9.154], [2.76, 8.645, 8.183], [6.17, 1.065, 9.763], [5.64, 3.848, 11.56], [8.089, 6.135, 5.546], [7.242, 4.876, 6.193], [8.212, 0.549, 11.4], [3.373, 2.4, 9.825], [5.612, 0.95, 12.207], [6.336, 0.711, 5.29], [4.694, 7.718, 10.856], [2.852, 5.89, 10.768], [6.229, 2.314, 7.329], [8.332, 7.738, 14.958], [2.804, 6.504, 13.354], [0.662, 1.818, 6.803], [0.393, 9.435, 6.196], [3.767, 2.085, 8.264], [6.037, 2.273, 5.732], [2.039, 2.406, 6.227], [8.977, 3.139, 8.001], [6.831, 1.205, 8.33], [1.698, 0.33, 11.185], [0.237, 0.528, 5.897], [6.647, 10.227, 7.709], [4.456, 2.57, 5.591], [3.451, 2.866, 6.846], [8.269, 9.434, 11.145], [1.895, 8.942, 5.754], [1.927, 5.828, 12.151], [9.952, 2.892, 6.718], [6.951, 3.549, 5.22], [3.434, 4.455, 7.129], [9.718, 8.455, 5.603], [8.378, 7.651, 6.138], [5.557, 5.316, 10.857], [2.048, 3.342, 9.869], [3.227, 8.516, 6.609], [1.905, 0.136, 12.739], [0.56, 6.695, 11.932], [3.09, 2.231, 13.772], [3.613, 6.975, 6.282], [6.337, 7.247, 13.089], [4.52, 9.126, 12.997], [6.135, 9.835, 6.212], [8.909, 6.588, 10.367], [0.512, 7.299, 9.048], [6.705, 9.035, 11.246], [0.296, 9.447, 7.809], [5.799, 5.492, 6.586], [7.549, 6.68, 14.028], [1.377, 9.51, 10.278], [1.013, 0.29, 22.057], [4.848, 9.044, 21.578], [3.802, 10.127, 15.317], [-0.355, 0.294, 23.53], [8.574, 1.407, 18.751], [8.85, 2.04, 23.158], [1.012, 7.29, 22.056], [8.85, 9.038, 23.16], [2.22, 4.992, 18.732], [4.905, 4.101, 15.836], [3.356, 8.513, 18.96], [8.52, 3.036, 14.972], [4.893, 7.293, 23.536], [5.432, 5.94, 16.546], [7.705, 0.29, 23.586], [7.044, 5.532, 19.243], [2.125, 2.04, 21.774], [-0.197, 5.53, 19.354], [0.656, 3.757, 20.048], [7.031, 3.003, 11.283], [-0.354, 7.293, 23.531], [7.705, 3.79, 23.584], [3.597, 9.039, 23.161], [6.262, 7.29, 22.062], [8.681, 6.936, 19.631], [-0.402, 5.546, 21.573], [1.618, 4.782, 16.906], [7.373, 2.04, 21.774], [0.97, 0.33, 19.682], [6.962, 2.547, 16.993], [6.472, 3.175, 15.005], [1.012, 3.79, 22.057], [5.174, 9.295, 19.312], [7.704, 7.289, 23.587], [4.893, 0.292, 23.535], [7.374, 5.541, 21.773], [1.492, 3.657, 15.274], [6.603, 1.9, 18.847], [7.376, 9.039, 21.774], [4.894, 3.792, 23.536], [3.597, 5.54, 23.162], [6.657, 10.585, 20.046], [8.737, 4.373, 19.156], [3.598, 2.039, 23.163], [9.024, 1.803, 16.448], [0.04, 5.823, 17.329], [-0.402, 9.044, 21.574], [4.847, 5.545, 21.579], [6.151, 7.474, 20.012], [-0.355, 3.791, 23.529], [2.452, 3.791, 23.584], [0.108, 2.688, 17.512], [5.079, 7.82, 15.95], [-0.135, 2.063, 19.373], [1.087, 7.3, 19.855], [6.262, 0.289, 22.063], [5.781, 1.322, 14.777], [7.244, 5.877, 17.364], [4.998, 5.679, 18.464], [2.453, 0.29, 23.585], [1.292, 8.99, 18.695], [-0.402, 2.045, 21.572], [2.126, 9.04, 21.77], [6.29, 3.633, 19.851], [8.849, 5.54, 23.159], [6.261, 3.79, 22.062], [4.846, 2.045, 21.578], [4.2, 0.623, 13.663], [8.07, 10.537, 16.26], [2.452, 7.29, 23.584], [8.179, 8.819, 19.467], [2.125, 5.54, 21.772], [3.327, 4.391, 14.223], [1.394, 8.726, 16.72], [6.895, 5.45, 14.854], [3.444, 6.297, 19.755], [6.76, 8.871, 18.078], [4.644, 9.775, 9.777], [9.731, 9.114, 18.267], [3.09, 8.073, 15.128], [9.701, 9.18, 15.96], [3.013, 5.946, 16.049], [-0.112, 0.79, 15.288], [5.904, 10.002, 16.226], [5.158, 0.49, 18.115], [0.955, 2.139, 13.842], [9.168, 8.529, 12.158], [1.646, 4.305, 12.578], [8.88, 5.184, 16.055], [5.384, 3.853, 13.139]]}, "notes_on_the_results": {"known_limit": "Where our DFT code holds a lanthanide's 4f shell in the core, it uses pslibrary's PAW files with an added f projector. That projector was set by agreement with VASP, so a repeat in VASP isn't wholly independent. "}, "run_times": ["melt and quench of 2 cells with the learned potential PET-MAD, 64 runs (162 atoms): 2,286 to 7,151 s each on 4 vCPUs (AMD EPYC, Intel Xeon).", "r²SCAN relaxation in our DFT code, 127 runs (162 atoms): 120 to 1,140 s each on 16 vCPUs (AMD EPYC, Intel Xeon).", "HSE06 single point in our DFT code, 4 runs (162 atoms): 818 to 1,476 s each on 16 vCPUs (Intel Xeon)."]}